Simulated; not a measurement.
{"formula": "Ag3TaS4", "space_group": "P-43m", "property": "point defect", "of": {"defect": "F on S's site"}, "method": {"name": "HSE06 supercell at one k-point, with the atoms held where r²SCAN+rVV10 left them after a search in PBEsol, and corrected for its size", "program": "VASP 6.6.1, with our DFT code for the band gap and the permittivities, and pydefect 0.10.1 for the correction"}, "notes": ["Charges from +1 to −1 were calculated, in a supercell of 48 atoms whose images lie 10.4 Å apart. There, at one mean-value k-point, away from Γ, VASP relaxed twelve defect structures with PBEsol, and then, with r²SCAN+rVV10, the best at each charge that the defect held. A relaxation stops, often at its first step in the second functional, once it is predicted to gain under 4 meV more in the first or 8 meV in the second, and that gain is counted. One that runs out of steps may have up to 50 meV left. The size correction (after Kumagai and Oba) uses a static permittivity of 4.9.", "Only the nearest neighbours are listed, so longer bonds may be left out.", "The remaining notes are on the crystal's structure and ground state.", "r²SCAN+rVV10 puts Cu's and Ag's filled d levels too high, so such a compound's gap is typically 0.6 to 1.1 eV too narrow, and can close."], "caution": "Some of these results are doubtful; see the notes after them.", "structure": {"cell": {"a": 6.015}, "sites": [["Ag", "3c", 0, 0.5, 0.5], ["Ta", "1b", 0.5, 0.5, 0.5], ["S", "4e", 0.2762, 0.2762, 0.2762]], "relaxed_in": "r²SCAN+rVV10", "starting_structure": "a calculated one, made by putting other elements into a structure from the Materials Project or the Crystallography Open Database and relaxing it with the learned potential PET-OMat"}, "values": {"host_band_gap_eV": 2.78, "stable_charges": [1, 0, -1], "transition_levels": [{"charges": "+1/0", "above_valence_band_eV": 1.75, "below_conduction_band_eV": 1.03}, {"charges": "0/-1", "above_valence_band_eV": 1.97, "below_conduction_band_eV": 0.81}]}, "ground_state": {"method": "r²SCAN+rVV10", "program": "our DFT code", "energy_above_hull_meV_per_atom": 34, "magnetic_order": "none"}, "notes_on_the_results": {"notes": ["VASP then ran HSE06 on three of the defect's structures and on the perfect cell, with the atoms held. Those are the states that were stable in r²SCAN or might become so, and the hybrid hasn't tested any other charge. The valence-band top is the perfect cell's highest level, moved by r²SCAN's step from its k-point to the true top, and the gap of 2.8 eV is HSE06's by our DFT code. These values leave out spin–orbit coupling, which narrows the ground state's gap by 0.05 eV.", "As the Fermi level rises through the gap, the defect's charge goes from +1 to 0, then −1. (+1/0) lies 1.75 eV above the valence-band top and 1.03 eV below the conduction-band bottom. (0/−1) lies 1.97 eV above the valence-band top and 0.81 eV below the conduction-band bottom.", "Counting from the valence-band top, the study from r²SCAN+rVV10's energies, in the same gap, has (+1/0) at 1.66 eV; (0/−1) at 1.72 eV.", "At a charge of +1, it has 1 Ta at 1.89 Å, where S had 1 Ta at 2.33 Å and 3 Ag at 2.53 Å (of which 3 Ag are now 3.02 Å away), and lies 0.6 Å off the site. At a charge of 0, with one unpaired electron and 71% of the atoms' spin on one Ta, it has 1 Ta at 1.95 Å, where S had 1 Ta at 2.33 Å and 3 Ag at 2.53 Å (of which 3 Ag are now 2.73 to 3.23 Å away), and lies 1.0 Å off the site. At a charge of −1, it has 1 Ta at 1.97 Å and 1 Ag at 2.50 Å, where S had 1 Ta at 2.33 Å and 3 Ag at 2.53 Å (of which 2 Ag are now 3.07 to 3.11 Å away), and lies 1.2 Å off the site, and 3 Ag atoms have moved 0.9 to 1.2 Å off their sites.", "The charge 0 is stable by only 0.11 eV, which is within this method's error, so it may not be stable at all. HSE06 often makes so wide a gap too narrow, by a few tenths of an eV or, in the widest, by over 2 eV, so levels may lie further from one edge or both than is given, and one just inside the true gap may be missed."], "on_the_method": {"known_error": "Twenty donors' levels were 0.13 eV from measured ones on average, but the eight deeper than 0.1 eV were 0.3 off and the worst 1.2."}}, "run_times": {"this_property": ["Our DFT code, r²SCAN single point, 2 runs (8 atoms): 7 s (54 k-points) and 8 s (256 k-points) on 4 vCPUs (AMD EPYC).", "Our DFT code, r²SCAN single point with band energies, 3 runs (8 atoms, 54 k-points): from 7 s (bands at 6 k-points) to 11 s (bands at 4 k-points) on 4 vCPUs, summing to 26 s.", "Our DFT code, HSE06 single point with band energies (8 atoms, 54 k-points, bands at 2 k-points): 42 s on 16 vCPUs (AMD EPYC).", "Our DFT code, r²SCAN single point with band energies (8 atoms, 5×5×5 k-mesh, bands at 4 k-points): 6 s on 4 vCPUs (AMD EPYC).", "Our DFT code, r²SCAN DFPT Γ-point phonons, permittivity and Born charges with their ground state (8 atoms, 5×5×5 k-mesh, further k-points of its own for the field's response): 24 s on 16 vCPUs (AMD EPYC).", "pydefect, finite-size charge corrections, 13 runs: 2 to 3 s each on 4 vCPUs, summing to 35 s.", "Its runs, timed or not, include those on the perfect crystal, and the semilocal search for the defect's structures."]}}